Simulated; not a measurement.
{"formula": "Zr2Co3Sn2", "space_group": "R3m", "property": "Bader charges", "method": {"name": "r²SCAN, with Bader's analysis of the density", "program": "our DFT code", "known_error": "In our tests on over 100 crystals, our DFT code's and VASP's mean charges of an element differed by 0.01 e in the median, and by about 0.3 e at most, in perchlorates, where our DFT code's match a calculation with all the electrons."}, "notes": ["Sites are numbered by element in the order of the structure's list, and are given only where an element's atoms differ by 0.05 e or more.", "A Bader charge is not an oxidation state: in a salt it's usually smaller, and in an alloy it also counts how the atoms share the space.", "Our own script averages the atoms' charges, and gives any maximum of the density on a bond between two like atoms of a non-metal or metalloid to those atoms.", "Electrons between the atoms, as in an electride, count as an atom's unless the density has a maximum there.", "The values leave out spin–orbit coupling.", "The remaining notes are on the crystal's structure and ground state.", "r²SCAN puts the magnetic metals Cr, Fe and Co too low in energy beside many of their compounds, so one that has been made can seem unstable, most of all where that element is among its competing phases.", "r²SCAN can give a metal moments that are too large, or that the real one lacks, and can choose the wrong order."], "caution": "The crystal's structure or ground state is in some doubt; see the notes after the results.", "values": {"mean_charges_e": {"Zr": 1.47, "Co": -0.77, "Sn": -0.31}, "charges_of_unlike_sites_e": {"Co1": -0.98, "Co2": -0.9, "Co3": -0.44, "Sn1": -0.2, "Sn2": -0.42}, "mean_basin_volumes_Å3": {"Zr": 14.3, "Co": 15.4, "Sn": 21.8}}, "structure": {"cell": {"a": 4.381, "c": 21.365}, "sites": [["Zr", "3a", 0, 0, 0], ["Zr", "3a", 0, 0, 0.4923], ["Co", "3a", 0, 0, 0.1237], ["Co", "3a", 0, 0, 0.619], ["Co", "3a", 0, 0, 0.8722], ["Sn", "3a", 0, 0, 0.2494], ["Sn", "3a", 0, 0, 0.7445]], "relaxed_in": "r²SCAN", "starting_structure": "a calculated one from the Open Quantum Materials Database"}, "ground_state": {"method": "r²SCAN", "program": "our DFT code", "energy_above_hull_meV_per_atom": 16, "magnetic_order": "antiferromagnetic"}, "notes_on_the_results": {"notes": ["The remaining notes are on the crystal's structure and ground state.", "In its magnetic order, a distortion strains the crystal by up to 0.6% and shifts atoms by up to 0.03 Å, which is averaged out in the structure that is given."]}, "run_times": {"this_property": ["Our DFT code, r²SCAN single point with Bader charges (14 atoms, 432 k-points, spin-polarised): 2.2 min on 16 vCPUs (AMD EPYC)."]}}